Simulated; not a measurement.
{"formula": "La2Ag2O2SeS", "space_group": "P4mm", "property": "infrared spectrum", "method": {"name": "r²SCAN, from the harmonic vibrations at Γ and the Born charges", "program": "dft", "known_error": "In our tests of r²SCAN on 200 measured infrared and Raman lines of 41 crystals, half of the frequencies were within 1.6% and nine in ten within 7%, soft ones worst, but no intensity was compared with a measurement."}, "notes": ["By symmetry, the optical modes are 2B1, seen in Raman spectra alone; and 5A1 + 7E, seen in both Raman and infrared spectra.", "Only a few kinds of bond are examined in naming a mode's motion, so it may also stretch others.", "The lines are at their harmonic, transverse frequencies. Stability away from Γ wasn't calculated. Intensities are areas, averaged over directions and for a mole of the formula as it's written. A relative one has the largest as 100, and is null where symmetry forbids the line. Brackets give the direction of the field that is absorbed. Only the main shares of the kinetic energy are given.", "The remaining notes are on the crystal's structure and ground state.", "r²SCAN puts Cu's and Ag's filled d levels too high, so such a compound's gap is typically 0.6 to 1.1 eV too narrow, and can close."], "structure": {"cell": {"a": 4.099, "c": 9.262}, "sites": [["Ag", "2c", 0.5, 0, 0], ["La", "1a", 0, 0, 0.3545], ["La", "1b", 0.5, 0.5, 0.6179], ["O", "2c", 0.5, 0, 0.4868], ["Se", "1a", 0, 0, 0.7983], ["S", "1b", 0.5, 0.5, 0.1865]], "relaxed_in": "r²SCAN", "starting_structure": "a calculated one from the Open Quantum Materials Database"}, "values": {"infrared_active_lines": 12, "strongest_line_cm-1": 293, "its_intensity_km_per_mol": 2707, "total_intensity_km_per_mol": 5623, "highest_polar_longitudinal_frequency_cm-1": 531, "lines": [{"frequency_cm-1": 38, "symmetry": "E (⊥ c)", "relative_intensity": 0, "raman_active": true, "kinetic_energy": "Ag 64%, La 31%"}, {"frequency_cm-1": 59, "symmetry": "B1", "relative_intensity": null, "raman_active": true, "kinetic_energy": "Ag 100%"}, {"frequency_cm-1": 85, "symmetry": "A1 (∥ c)", "relative_intensity": 1, "raman_active": true, "kinetic_energy": "La 47%, Ag 43%"}, {"frequency_cm-1": 88, "symmetry": "E (⊥ c)", "relative_intensity": 12, "raman_active": true, "kinetic_energy": "Se 64%, Ag 18%, La 17%"}, {"frequency_cm-1": 104, "symmetry": "E (⊥ c)", "relative_intensity": 15, "raman_active": true, "kinetic_energy": "Ag 58%, S 30%"}, {"frequency_cm-1": 118, "symmetry": "E (⊥ c)", "relative_intensity": 0, "raman_active": true, "kinetic_energy": "La 92%"}, {"frequency_cm-1": 145, "symmetry": "A1 (∥ c)", "relative_intensity": 10, "raman_active": true, "kinetic_energy": "Se 69%, Ag 22%"}, {"frequency_cm-1": 157, "symmetry": "E (⊥ c)", "relative_intensity": 9, "raman_active": true, "kinetic_energy": "S 62%, Ag 21%"}, {"frequency_cm-1": 184, "symmetry": "A1 (∥ c)", "relative_intensity": 2, "raman_active": true, "kinetic_energy": "La 85%"}, {"frequency_cm-1": 229, "symmetry": "A1 (∥ c)", "relative_intensity": 7, "raman_active": true, "kinetic_energy": "S 73%"}, {"frequency_cm-1": 293, "symmetry": "E (⊥ c)", "relative_intensity": 100, "raman_active": true, "kinetic_energy": "O 91%", "motion": "stretches La–O"}, {"frequency_cm-1": 304, "symmetry": "B1", "relative_intensity": null, "raman_active": true, "kinetic_energy": "O 100%", "motion": "stretches La–O"}, {"frequency_cm-1": 423, "symmetry": "E (⊥ c)", "relative_intensity": 0, "raman_active": true, "kinetic_energy": "O 100%", "motion": "stretches La–O"}, {"frequency_cm-1": 449, "symmetry": "A1 (∥ c)", "relative_intensity": 50, "raman_active": true, "kinetic_energy": "O 89%", "motion": "stretches La–O"}]}, "ground_state": {"method": "r²SCAN", "program": "dft", "energy_above_hull_meV_per_atom": 1, "magnetic_order": "none"}, "notes_on_the_results": {"notes": ["The Born charges, as means over directions and each element's atoms, are 1.04 for Ag, 4.64 for La, −3.25 for O, −2.35 for Se and −2.51 for S."]}, "run_times": {"this_property": ["r²SCAN DFPT Γ-point phonons, permittivity and Born charges with their ground state (8 atoms, 100 k-points, further k-points of its own for the field's response): 62 s on 16 vCPUs (Intel Xeon)."]}}